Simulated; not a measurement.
{"formula": "ZrCrAl", "space_group": "Imma", "property": "Bader charges", "method": {"name": "r²SCAN, with Bader's analysis of the density", "program": "our DFT code", "known_error": "In our tests on over 100 crystals, our DFT code's and VASP's mean charges of an element differed by 0.01 e in the median, and by about 0.3 e at most, in perchlorates, where our DFT code's match a calculation with all the electrons."}, "notes": ["Sites are numbered by element in the order of the structure's list, and are given only where an element's atoms differ by 0.05 e or more.", "A range is over the atoms of one site, which the magnetic order or its distortion makes unlike.", "A Bader charge is not an oxidation state: in a salt it's usually smaller, and in an alloy it also counts how the atoms share the space.", "Our own script averages the atoms' charges, and gives any maximum of the density on a bond between two like atoms of a non-metal or metalloid to those atoms.", "Electrons between the atoms, as in an electride, count as an atom's unless the density has a maximum there.", "The remaining notes are on the crystal's structure and ground state.", "r²SCAN puts the magnetic metals Cr, Fe and Co too low in energy beside many of their compounds, so one that has been made can seem unstable, most of all where that element is among its competing phases.", "r²SCAN can give a metal moments that are too large, or that the real one lacks, and can choose the wrong order.", "r²SCAN's large moments on Cr made several metals' volumes over 5% too large in our tests."], "caution": "The crystal's structure or ground state is in some doubt; see the notes after the results.", "values": {"mean_charges_e": {"Zr": 1.07, "Cr": -0.57, "Al": -0.49}, "charges_of_unlike_sites_e": {"Cr": {"from": -0.65, "to": -0.5}}, "mean_basin_volumes_Å3": {"Zr": 17.2, "Cr": 17.9, "Al": 17.8}}, "structure": {"cell": {"a": 5.238, "b": 5.416, "c": 7.467}, "sites": [["Zr", "4e", 0, 0.25, 0.6245], ["Cr", "4c", 0.25, 0.25, 0.25], ["Al", "4a", 0, 0, 0]], "relaxed_in": "r²SCAN", "starting_structure": "a guess, made by putting other elements into a known structure and scaling its cell"}, "ground_state": {"method": "r²SCAN", "program": "our DFT code", "energy_above_hull_meV_per_atom": 60, "magnetic_order": "ferrimagnetic"}, "notes_on_the_results": {"notes": ["The remaining notes are on the crystal's structure and ground state.", "In its magnetic order, a distortion shifts atoms by up to 0.05 Å, which is averaged out in the structure that is given."]}, "run_times": {"this_property": ["Our DFT code, r²SCAN single point with Bader charges (12 atoms, 420 k-points, spin-polarised): 41 s on 16 vCPUs (AMD EPYC)."]}}